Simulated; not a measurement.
{"formula": "Tl2EuP4O12", "space_group": "I-4", "property": "electric field gradients and quadrupole couplings", "method": {"name": "r²SCAN", "program": "dft", "known_error": "In our tests on 74 crystals, none a known magnet or with a U, 83 quadrupole couplings lay typically 10% from the measured ones, but small ones can be far off, and in four salts with nearly degenerate d orbitals Fe's Mössbauer splittings were mostly 1.6 to 3 times too large."}, "notes": ["The gradients are for atoms at rest. Vzz is the tensor's principal value of largest size. A coupling is the size of eQVzz/h, for the isotope's tabulated quadrupole moment Q (Stone, IAEA, INDC(NDS)-0833, 2021). A site's number counts its element's sites in the structure's order.", "Spin–orbit coupling is left out, which can move the gradients at and beside Tl and Eu. In our tests it moved some heavy elements' by next to nothing, and Bi's in Bi₂Se₃ by over half.", "We haven't compared a gradient at Eu with measurement, so the known error doesn't cover it.", "We haven't compared a gradient at Tl with measurement, so the known error doesn't cover it.", "The gradients are those of the magnetic state, whose order, uneven filling of the orbitals or slight distortion can give a site a gradient or an asymmetry that the structure's symmetry forbids. Where it makes a site's atoms differ, the largest is given. An NQR line leaves out the hyperfine field of that order, which would split it.", "The remaining notes are on the crystal's structure and ground state.", "r²SCAN can make the volume of a compound of divalent Eu 5% too small.", "r²SCAN puts europium's filled 4f states too high, so the real gap may be much wider than r²SCAN's.", "The ground state's two gaps alone don't show whether spin–orbit coupling has inverted the bands.", "With spin–orbit coupling a gap in r²SCAN is usually too narrow, unless the bands are inverted, so it needn't be nearer the real one than the gap without.", "r²SCAN can choose the wrong magnetic order, or give one to a crystal that really has none."], "caution": "The crystal's structure or ground state is in some doubt; see the notes after the results.", "values": {"sites": {"Tl": {"Vzz_1e21_V_per_m2": -7.35, "asymmetry": 0.68}, "Eu": {"Vzz_1e21_V_per_m2": -4.72, "asymmetry": 0.0, "isotope": "151Eu", "quadrupole_coupling_size_MHz": 103, "highest_NQR_line_MHz": 30.9}, "P": {"Vzz_1e21_V_per_m2": -8.11, "asymmetry": 0.59}, "O1": {"Vzz_1e21_V_per_m2": 12.7, "asymmetry": 0.46, "Vzz_axis": "at 25° to its shortest bond (to P)", "isotope": "17O", "quadrupole_coupling_size_MHz": 7.88, "highest_NQR_line_MHz": 2.28}, "O2": {"Vzz_1e21_V_per_m2": 7.85, "asymmetry": 0.15, "Vzz_axis": "towards a neighbouring P", "isotope": "17O", "quadrupole_coupling_size_MHz": 4.86, "highest_NQR_line_MHz": 1.45}, "O3": {"Vzz_1e21_V_per_m2": 7.95, "asymmetry": 0.12, "Vzz_axis": "towards a neighbouring P", "isotope": "17O", "quadrupole_coupling_size_MHz": 4.92, "highest_NQR_line_MHz": 1.47}}}, "structure": {"cell": {"a": 7.589, "c": 10.208}, "sites": [["Tl", "4e", 0, 0, 0.1676], ["Eu", "2c", 0, 0.5, 0.25], ["P", "8g", 0.1552, 0.2151, 0.531], ["O", "8g", 0.0512, 0.8101, 0.5667], ["O", "8g", 0.1214, 0.6805, 0.0464], ["O", "8g", 0.1877, 0.7493, 0.3428]], "relaxed_in": "r²SCAN", "starting_structure": "a guess, made by putting other elements into another crystal's structure, and relaxing or resizing it with learned potentials"}, "ground_state": {"method": "r²SCAN", "program": "dft", "energy_above_hull_meV_per_atom": 3, "magnetic_order": "ferromagnetic", "kind_of_order_is_decided_in_this_method": false}, "notes_on_the_results": {"notes": ["By Löwdin's projections, O1's p orbital along the axis of Vzz holds 1.48 electrons, and the two across it 1.80 each on average; O2's p orbital along the axis of Vzz holds 1.55 electrons, and the two across it 1.75 each on average; O3's p orbital along the axis of Vzz holds 1.55 electrons, and the two across it 1.75 each on average. These counts move charge from anions to cations, so they compare only between sites with like neighbours, and to about 0.03 electron. In our tests such counts followed large changes of a gradient, but not always those of about 10%.", "The remaining notes are on the crystal's structure and ground state.", "The magnetic order is undecided, since the lowest states are too close to rank with confidence. The spins lie 7.4 Å or more apart and hardly couple, so they would be paramagnetic at all but the lowest temperatures."]}, "run_times": {"this_property": ["r²SCAN single point with electric field gradients (19 atoms, 128 k-points, spin-polarised): 31 s on 16 vCPUs (AMD EPYC).", "r²SCAN single point (19 atoms, 128 k-points, spin-polarised): 30 s on 16 vCPUs (AMD EPYC).", "Together these used 16 vCPU-minutes."]}}